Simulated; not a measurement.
{"formula": "BaNdReN4", "space_group": "P2_1/m", "property": "relaxed structure and formation energy", "method": {"name": "r²SCAN", "program": "our DFT code", "known_error": "On compounds of trivalent lanthanides with 4f in the core in our tests, it missed measured volumes by 1.5% and five formation enthalpies by 0.1 eV per atom on average. Its competing phases and elements may have used any of our builds. Put on one zero, their energies agreed within 0.13 meV per atom in nine of ten, but about one magnetic run in fifty ended in another state."}, "notes": ["A learned potential took the relaxation's first steps, and DFT finished it. No distortion of lower symmetry was looked for, except any that an order of spins or orbitals brings, so the crystal may be unstable against one.", "The values with spin–orbit coupling rest on a further run, with no atom moved. All the others leave it out. In our tests on six compounds, our DFT code and VASP differed by 0.01 eV per atom on average in the coupling's effect on the formation energy.", "The hull is built from a list of measured and predicted phases of these elements, in the same method. Most of those were relaxed by a learned potential and then loosely by DFT, which in a few left the potential's cell as it was.", "A label such as N1 counts that element's sites, in the structure's order.", "The formation energy is relative to bcc Ba, double hcp Nd, hcp Re and N₂ molecules.", "Our list of phases has no other structure of this formula, so none was compared.", "Nd is calculated as trivalent, with its 4f electrons held in the core, so their moment and levels are left out. Its PAW file is pslibrary's, regenerated with an added f projector that was set by agreement with VASP.", "Holding 4f in the core leaves false steps in formation energy from one lanthanide to the next. The energy above the hull mostly cancels these steps. A frozen 4f shell overstates the lanthanides' contraction. In our r²SCAN tests against measured cells, insulators' volumes were typically 2% too large with Pr or Nd and 1 to 2% too small with Dy to Tm, against 0.5% too large with Y, La or Lu.", "The gap in r²SCAN is usually too narrow, but the 4f levels that are left out, above all Pr's and Tb's, can really lie inside a wide gap, and make the real one narrower still.", "Its values with spin–orbit coupling are our DFT code's without it, plus the changes that VASP finds in r²SCAN, since our DFT code can't add it with our PAW files that hold 4f electrons in the core."], "structure": {"cell": {"a": 6.085, "b": 5.942, "c": 7.449, "beta": 106.9}, "sites": [["Ba", "2e", 0.2138, 0.25, 0.4275], ["Nd", "2e", 0.2887, 0.25, 0.9517], ["Re", "2e", 0.7466, 0.25, 0.8258], ["N", "2e", 0.9305, 0.25, 0.0615], ["N", "2e", 0.9318, 0.25, 0.6735], ["N", "4f", 0.4472, 0.5095, 0.2103]], "relaxed_in": "r²SCAN", "before_relaxation": {"source": "a calculated one from the Alexandria database", "space_group": "P2_1/m", "cell": {"a": 6.129, "b": 6.002, "c": 7.504, "beta": 106.62}, "sites": [["Ba", "2e", 0.2149, 0.25, 0.4258], ["Nd", "2e", 0.2909, 0.25, 0.9516], ["Re", "2e", 0.7502, 0.25, 0.8276], ["N", "2e", 0.9358, 0.25, 0.063], ["N", "2e", 0.9366, 0.25, 0.6743], ["N", "4f", 0.445, 0.5093, 0.2073]]}}, "values": {"formation_energy_eV_per_atom": -1.067, "energy_above_hull_meV_per_atom": 0, "band_gap_eV": 2.46, "gap_is_direct": false, "least_direct_gap_eV": 2.5, "density_g_per_cm3": 6.75, "volume_Å3_per_atom": 18.41, "magnetic_order_without_4f_moments": "none", "formation_energy_with_spin_orbit_eV_per_atom": -1.048, "band_gap_with_spin_orbit_eV": 2.44, "least_direct_gap_with_spin_orbit_eV": 2.48, "dimensions_of_bonding": 3, "is_polar": false, "nearest_neighbours_Å": {"Re–N": 1.79, "Nd–N": 2.44, "Ba–N": 2.77}, "neighbours": {"Ba": "8 N at 2.77 to 3.22 Å", "Nd": "8 N (6 at 2.44 to 2.68 and 2 at 3.25 Å), 4 Re (1 at 3.16, 1 at 3.19 and 2 at 3.44 Å), 2 Ba at 3.70 and 3.80 Å and 2 Nd at 3.86 Å [1 more N at 3.75 Å]", "Re": "4 N (1 at 1.79 and 3 at 1.82 Å) and 4 Nd (1 at 3.16, 1 at 3.19 and 2 at 3.44 Å) [ReN₄ tetrahedron, angles 103 to 114°]", "N1": "1 Re at 1.79 Å, 3 Nd (1 at 2.54 and 2 at 3.25 Å) and 1 Ba at 2.77 Å", "N2": "1 Re at 1.82 Å, 1 Nd at 2.53 Å and 3 Ba (1 at 2.85 and 2 at 3.13 Å)", "N3": "1 Re at 1.82 Å, 2 Nd at 2.44 and 2.68 Å and 2 Ba at 2.89 and 3.22 Å"}, "shortest_distances_of_other_pairs_Å": {"Ba–Re": 3.56}, "lowest_mixture_of_other_formulas": [{"formula": "Nd2ReN4", "space_group": "P2_1/c", "share_of_atoms": 0.5, "formation_energy_eV_per_atom": -1.127, "structure_is_by_analogy": true}, {"formula": "Ba3ReN4", "space_group": "Pbca", "share_of_atoms": 0.286, "formation_energy_eV_per_atom": -0.973, "structure_is_by_analogy": true}, {"formula": "BaReN3", "space_group": "Pbcm", "share_of_atoms": 0.179, "formation_energy_eV_per_atom": -0.698, "structure_is_from": "our own calculations"}, {"formula": "N2", "space_group": "Pa-3", "share_of_atoms": 0.036, "formation_energy_eV_per_atom": -0.016, "structure_is_from": "the Materials Project"}], "energy_above_that_mixture_meV_per_atom": -100}, "notes_on_the_results": {"notes": ["Through its 8 N, Ba shares faces with 2 Nd, edges with 4 Ba, 2 Nd and 3 Re, and corners with 2 Ba, 4 Nd and 2 Re. Through its 8 N, Nd shares faces with 2 Ba, edges with 2 Ba, 4 Nd and 4 Re, and corners with 4 Ba and 2 Nd. Through its 4 N, Re shares edges with 3 Ba and 4 Nd, and corners with 2 Ba.", "The relaxed crystal is itself among the listed phases, one from Alexandria.", "No moments survive from a start with parallel spins.", "The band gap is indirect, from the zone-boundary point k = (0.5, 0, 0) to a point near k = (0.19, 0, −0.01). The least direct gap lies at a point near k = (0.27, 0, 0). Here k is in the reciprocal axes of the conventional cell.", "In VASP's r²SCAN, the gap with spin–orbit coupling is 2.44 eV, against 2.46 eV without it."]}, "run_times": {"relaxation_and_ground_state": ["The learned potential PET-OMat, first guess at the structure, which DFT may not use (14 atoms): 15 s on 4 vCPUs (AMD EPYC).", "Our DFT code, r²SCAN single point, 2 runs (14 atoms): 23 s (36 k-points, spin-polarised) and 53 s (160 k-points) on 4 vCPUs (Intel Xeon).", "Our DFT code, r²SCAN relaxation (14 atoms, 36 k-points, 8 steps): 16 s on 16 vCPUs (Intel Xeon).", "Our DFT code, r²SCAN single point with band energies (14 atoms, 36 k-points, bands at 99 k-points): 11 s on 16 vCPUs (Intel Xeon).", "Our DFT code, r²SCAN single point with band energies (14 atoms, 36 k-points, bands at 26 k-points): 21 s on 4 vCPUs (Intel Xeon)."]}}